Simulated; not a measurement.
{"step": "Hacac* → acac* + H*", "abbreviations": {"Hacac": "acetylacetone (enol), C5H8O2", "acac": "acetylacetonate, C5H7O2"}, "face": "Co(0001)", "about": "Part of a network of reactions for the thermal atomic layer deposition of Co on itself. The slab was cut from the crystal at rev-vdW-DF2's lattice (a = 2.478, c = 4.003 Å), and is 6.0 Å thick, with its lowest 50% of atoms held. It's a magnet in rev-vdW-DF2, with up to 1.7 μB on an atom, and the learned potentials that proposed its structures take no spin. In rev-vdW-DF2's tests of this slab with Cl, CO and an adatom, a finer k-mesh than the energies' moved an energy of adsorption by up to 0.02 eV (1.2%), a wider cell (where the site was the same) by 0.01 eV (0.7%), and more held layers by 0.02 eV (0.9%), where the percentages are of those energies' mean size. r²SCAN+rVV10 makes the clean slab a stronger magnet than rev-vdW-DF2 does (1.80 μB an atom against 1.67), and can stand apart on it: counted from CH₄ and H₂, it puts a C atom 0.67 eV higher, against at most 0.13 on the pure metals without spin.", "method": "Plane-wave PAW DFT in our DFT code. rev-vdW-DF2 made the structures and vibrations, from starts that learned potentials proposed, and r²SCAN+rVV10, optB88-vdW and RPBE are single points on those structures. optB88-vdW is close kin to rev-vdW-DF2, so their agreement shows little, and RPBE has no dispersion, so it binds large fragments too weakly. A star marks what is adsorbed. Each fragment is alone in its cell on a clean face, where a film that grows is crowded and rough. Energies are electronic, with no zero-point energy unless they say so. The slab is Co64, with its lowest 32 atoms held, in a cell of 0.85 nm² by 22.5 Å, with a dipole correction. Its k-mesh is 2×2 shifted for structures and 3×3 shifted for energies, which are extrapolated from a Gaussian smearing of 0.2 eV. Each energy had a search for lower electronic states. rev-vdW-DF2's also tested for a magnet, and the other methods have spin only where it found one. Wavenumbers are with the slab held still, so by the reduced mass the stretch of a bond to one of its atoms is too low, by up to about half where that atom is much the lighter. Reactants and products are each at their lowest found, and apart, from runs that aren't among those timed here. Free molecules and solids were relaxed in rev-vdW-DF2 too, in cells and meshes of their own, and each method has one cutoff for them and the slab. Atoms count as bonded within 1.22 times the sum of their covalent radii plus 0.1 Å, and hollows of different stacking aren't told apart.", "search": "The learned potential PET-MAD began 18 scans and 40 guesses with the bonds half made, and refined the lowest, which it also tried at 24 other places. Another learned potential climbed from 32 copies of the lowest tops. DFT tried 5 of the lowest paths, and a lower one may exist. Moves between sites and conformers are taken to be faster than the step. One calculator jumped between all these structures, which is the likely cause of any warning on its trajectory's energy.", "known_errors": ["Against 15 barriers of small molecules on Ru, Rh, Ir and NiAl, derived from measurements (three are those of functionals that match molecular beams, one of them RPBE), the mean absolute error was 0.41 eV (46% of the mean size) in rev-vdW-DF2, 0.50 (55%) in r²SCAN+rVV10, 0.35 (39%) in optB88-vdW and 0.16 (18%) in RPBE. On average rev-vdW-DF2 put the 7 from the gas 0.56 eV (77%) too low, the 5 splittings on the surface 0.29 eV (31%) too low and the 3 recombinations 0.28 eV (22%) too high. In rev-vdW-DF2, 29 differences between them of over 0.2 eV (0.87 on average) were 58% off, and 86% had the right sign. So rev-vdW-DF2 missed our pass mark (0.2 eV and 25%, with differences under 50% off and 85% right in sign). RPBE met it. Trends between faces are barely tested. No measured case had a halogen, a precursor or a large ligand, or was on Mo or a silicide.", "A random 162 steps were searched again on PET-MAD alone, about three times as hard and from another seed. In rev-vdW-DF2 its top was over 0.1 eV lower (about 14% of a typical barrier) in 24, and that much higher in 11. Only 10 of the lower ones were converged saddles that lead to the products, and those were at most 0.5 eV lower.", "As a test of the program alone, VASP made r²SCAN+rVV10 single points on the same structures for 1099 steps of smaller fragments without spin. Its barriers differed from our DFT code's by a mean 0.004 eV (0.6% of their mean size), and by at most 0.03."], "outcome": "The top is a saddle that was converged on DFT's forces, with a negative curvature along its mode. DFT relaxations from its two sides gave the structures before and after it. Those could stop at 0.05 eV/Å, so either may be a shelf and no true minimum.", "top_above_the_reactants_eV": {"rev-vdW-DF2": 0.73, "r²SCAN+rVV10": 0.8, "optB88-vdW": 0.74, "RPBE": 0.75, "range": "0.07 eV, 9% of their mean size (0.07 eV without RPBE)"}, "top_above_the_free_molecule_eV": {"rev-vdW-DF2": -0.41, "r²SCAN+rVV10": -0.52, "optB88-vdW": -0.39, "RPBE": 1.57, "range": "2.09 eV, 289% of their mean size (0.13 eV without RPBE)", "signs": "differ, but only by RPBE's"}, "reaction_energy_eV": {"rev-vdW-DF2": -0.69, "r²SCAN+rVV10": -0.98, "optB88-vdW": -0.68, "RPBE": -0.6, "range": "0.38 eV, 52% of their mean size (0.30 eV without RPBE)", "signs": "agree"}, "rates": {"about": "By transition-state theory, at kT/h over the highest in free energy of the top and the two sides, with no tunnelling, diffusion or count of equivalent paths. Where two fragments meet, a constant is per site, and is to be multiplied by both coverages. The adsorbate's atoms vibrate harmonically on a rigid slab, with imaginary modes and those under 50 cm⁻¹ raised to that, which understates the entropy of what is loosely bound.", "°C": [200, 300, 400], "forward": {"rev-vdW-DF2_zero_point_change_to_the_top_eV": -0.2, "rev-vdW-DF2_prefactor_over_the_top_at_300_°C_per_s": "1.7e+13", "log10_rate_constant_per_s": {"rev-vdW-DF2": [7.6, 8.6, 9.4], "r²SCAN+rVV10": [6.8, 8.0, 8.8], "optB88-vdW": [7.5, 8.6, 9.3], "RPBE": [7.3, 8.4, 9.2], "range": [0.8, 0.6, 0.6], "range_without_RPBE": [0.8, 0.6, 0.6]}}, "backward": {"rev-vdW-DF2_zero_point_change_to_the_top_eV": -0.09, "rev-vdW-DF2_prefactor_over_the_top_at_300_°C_per_s": "4.9e+13", "log10_rate_constant_per_s": {"rev-vdW-DF2": [-0.6, 2.0, 3.8], "r²SCAN+rVV10": [-4.5, -1.2, 1.1], "optB88-vdW": [-0.6, 2.0, 3.8], "RPBE": [0.1, 2.6, 4.3], "range": [4.6, 3.8, 3.2], "range_without_RPBE": [3.9, 3.2, 2.7]}}, "from_the_gas": {"about": "Of an ideal gas that is trapped at every collision, and then either leaves or takes this step, on 15 sites a nm².", "collisions_per_site_and_s_at_10_Pa": [8100.0, 7300.0, 6800.0], "log10_chance_per_collision": {"rev-vdW-DF2": [-0.2, -0.8, -1.3], "r²SCAN+rVV10": [0.0, -0.2, -0.6], "optB88-vdW": [-0.3, -0.9, -1.5], "RPBE": [-20.8, -18.1, -16.1], "range": [20.8, 17.9, 15.5], "range_without_RPBE": [0.3, 0.7, 0.9]}}}, "in_rev-vdW-DF2": {"apart": {"Hacac*": "C to 1 Co (×2); O to 2 Co; C to 2 Co", "acac*": "C to 1 Co (×2); O to 2 Co (×2); C to 2 Co", "H*": "H to 3 Co"}, "along_the_path": {"before": {"eV_against_the_top_on_the_structures_mesh": -0.46, "parting_O14–H15_Å": 0.98, "bonded": "C to 1 Co (×3); O to 2 Co; O to 1 Co"}, "top": {"eV_against_the_top_on_the_structures_mesh": 0.0, "parting_O14–H15_Å": 1.31, "bonded": "C to 1 Co (×2); O to 3 Co; O to 1 Co"}, "after": {"eV_against_the_top_on_the_structures_mesh": -0.93, "parting_O14–H15_Å": 2.77, "bonded": "C to 1 Co (×2); O to 3 Co; O to 1 Co; H to 3 Co"}}, "at_the_top": {"bonds_to_the_slab_Å": {"C5–Co(s)": [2.0], "O6–Co(s)": [2.01, 2.04, 2.18], "C7–Co(s)": [2.15], "O14–Co(s)": [2.21]}, "own_bonds_Å": {"C1–C5": 1.51, "C5–O6": 1.37, "C5–C7": 1.48, "C7–C9": 1.4, "C9–C10": 1.5, "C9–O14": 1.34}, "bader_charge_e": -0.86, "bader_charges_e": {"C1": 0.03, "C5": 0.43, "O6": -1.06, "C7": -0.13, "C9": 0.56, "C10": 0.02, "O14": -1.06}, "work_function_eV": {"clean": 5.21, "with_it": 4.25}, "d_band_centre_of_the_bonded_atoms_when_clean_eV": -1.39, "moment_of_the_cell_μB": {"clean": 106.89, "with_it": 105.58}, "largest_move_of_a_slab_atom_Å": 0.13, "wavenumbers_cm-1": "1256i 73 88 116 136 174 190 209 216 222 259 285 373 389 456 497 525 570 740 798 824 851 888 943 988 988 999 1129 1177 1202 1306 1340 1348 1400 1407 1411 1420 1469 2900 2912 2965 2978 3003 3021 3036", "structure_Å": "C1 0.00 0.00 2.98; H2 -1.02 0.39 3.09; H3 0.67 0.82 2.67; H4 0.34 -0.38 3.96; C5 0.03 -1.12 1.97; O6 1.27 -1.46 1.50; C7 -0.83 -2.31 2.15; H8 -0.31 -3.21 2.53; C9 -2.21 -2.23 2.37; C10 -2.98 -3.31 3.06; H11 -3.99 -3.43 2.63; H12 -2.46 -4.28 3.03; H13 -3.12 -3.01 4.12; O14 -2.85 -1.07 2.18; H15 -3.84 -1.21 1.33; Co(s) -0.11 -0.61 0.04; Co(s) 1.22 -2.84 0.03; Co(s) 2.44 -0.61 0.06; Co(s) -1.34 -2.81 0.12; Co(s) -2.56 -0.59 0.04"}}, "notes": ["In RPBE the reactant lies above the free molecule at this structure, so that method's rates here mean little.", "No barrier was sought between the gas and its adsorbed state."], "run_times": ["a search for a fragment's poses with the learned potential PET-MAD (79 atoms): 688 s on 16 vCPUs (Intel Xeon).", "a search for a step's saddles with the learned potential PET-MAD (79 atoms): 1,390 s on 16 vCPUs (Intel Xeon).", "rev-vdW-DF2 search for a saddle and its ends in our DFT code, with the learned potential PET-MAD choosing the steps, 2 runs (79 atoms): 1,534 to 3,280 s each on 16 vCPUs (Intel Xeon).", "rev-vdW-DF2 relaxation of a slab in our DFT code (64 atoms): 82 s on 16 vCPUs (Intel Xeon).", "rev-vdW-DF2 single point on a slab in our DFT code, with a search for lower electronic states, 3 runs (64 to 79 atoms): 138 to 294 s each on 16 vCPUs (AMD EPYC, Intel Xeon).", "r²SCAN+rVV10 single point on a slab in our DFT code, with a search for lower electronic states, 2 runs (64 to 79 atoms): 241 to 488 s each on 16 vCPUs (AMD EPYC, Intel Xeon).", "optB88-vdW single point on a slab in our DFT code, with a search for lower electronic states, 2 runs (64 to 79 atoms): 277 to 401 s each on 16 vCPUs (AMD EPYC, Intel Xeon).", "RPBE single point on a slab in our DFT code, with a search for lower electronic states, 2 runs (64 to 79 atoms): 124 to 521 s each on 16 vCPUs (AMD EPYC, Intel Xeon).", "searches for saddles and their ends with a learned potential, and not DFT (79 atoms): 13 s on one shared H100.", "rev-vdW-DF2 force constants of an adsorbate by finite differences in our DFT code, 3 runs (79 atoms): 821 to 1,083 s each on 16 vCPUs (Intel Xeon)."]}